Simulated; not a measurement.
{"formula": "ZrCoGe", "space_group": "Pnma", "property": "magnetocrystalline anisotropy and orbital moments", "method": {"name": "r²SCAN with spin–orbit coupling, in the projected form, by second variation, summed by tetrahedra, without the spins' canting", "program": "dft", "known_error": "On 20 ferromagnetic metals in our tests, given their measured structures and orders, it had the measured easy direction for 16 and the anisotropy constant within a factor of two for 10, but another order can reverse its sign. r²SCAN has no unique form for spins that can tilt. On 60 random magnets with small cells, in the DFT code but with smearing, older PAW data and coarser k-meshes, the spin–orbit part in its multicollinear form, which we trust less, differed from the projected form's by a median of 21%, and had the other sign for 6."}, "notes": ["The anisotropy is for 0 K, and includes the dipolar energy. We haven't tested the orbital moments against measurements.", "The remaining notes are on the crystal's structure and ground state.", "r²SCAN can give a metal moments that are too large, or that the real one lacks, and can choose the wrong order."], "caution": "The crystal's structure or ground state is in some doubt; see the notes after the results.", "values": {"anisotropy_constant_MJ_per_m3": 0.41, "anisotropy_energy_meV_per_magnetic_atom": 0.12, "easy_axis": "b", "hard_axis": "c", "direction_is_clear_of_the_k_point_error": true, "orbital_moments_μB": {"spins along b": {"Zr": 0.0, "Co": 0.07}, "spins along a": {"Zr": 0.003, "Co": 0.053}}}, "structure": {"cell": {"a": 6.542, "b": 4.03, "c": 7.104}, "sites": [["Zr", "4c", 0.0017, 0.25, 0.2061], ["Co", "4c", 0.3511, 0.25, 0.9308], ["Ge", "4c", 0.2229, 0.25, 0.6004]], "relaxed_in": "r²SCAN", "starting_structure": "a calculated one from the Materials Project"}, "ground_state": {"method": "r²SCAN", "program": "dft", "energy_above_hull_meV_per_atom": 0, "magnetic_order": "antiferromagnetic"}, "notes_on_the_results": {"notes": ["In the calculated order, spins are parallel out to 4.03 Å, and opposed in all of the Co–Co pairs at 4.16 Å and in all at 4.29 Å. The real crystal's pattern can be another.", "Spin–orbit coupling is added to the collinear state by second variation. In r²SCAN the spin moments within atomic spheres are Co ±1.20 μB.", "The easiest direction is b. Spins along a cost 0.121 meV per magnetic atom more, and along c, the hardest, 0.198. The barrier between the first two is K = 0.41 MJ/m³, to within about 0.04 from the k-points and how they are summed.", "In meV per magnetic atom, the energy along a less that along b is made of +0.094 from spin–orbit coupling in second variation with smearing, +0.023 from removing the smearing and +0.003 from the dipolar fields between the atoms (without a sample's shape). Half the change in each element's spin–orbit energy is Zr +0.027, Co +0.047, Ge +0.018. That splits what two elements cause together equally between them, and would add up to the first part if second order were exact.", "Orbital moments are means over a site's atoms, projected on orthogonalised (Löwdin) atomic orbitals, in second variation, and positive where parallel to the atom's spin.", "The dipolar part is summed over the spin density of the run without spin–orbit coupling. It leaves out each atom's field on itself, taking an atom to be all the points that lie nearest to it. With touching spheres as the atoms, it would be +0.004 meV per magnetic atom, in place of +0.003.", "In its projected form, r²SCAN sees the spin density only along the direction that is being tested, so a tilt of the spins away from that direction has no exchange field. Symmetry lets the spins cant when they lie along some of these directions. The projected form leaves out the energy of that canting, which can exceed the whole anisotropy, and reverse its sign.", "The finest k-mesh has 2,000 points. The directions' energies are summed on it by tetrahedra, which have no smearing but converge more slowly with the k-mesh. The density, the spin and orbital moments and the elements' shares have a Gaussian smearing of 0.1 eV. The PAW data and the cutoff, of 561 eV, are the defaults of the DFT code.", "The remaining notes are on the crystal's structure and ground state.", "Learned potentials relaxed some other structures of this formula and put them higher, and DFT didn't calculate them, so one may still be lower."]}, "run_times": {"this_property": ["r²SCAN single point (12 atoms, 250 k-points, spin-polarised): 35 s on 8 vCPUs (Intel Xeon).", "NumPy and SciPy, dipolar sum over the spin density: 6 s on 8 vCPUs (Intel Xeon).", "r²SCAN single point with force-theorem magnetic anisotropy, continued from the converged state (12 atoms, 250 k-points, 2,000-point k-mesh for the non-self-consistent bands, spin-polarised): 9.3 min on 8 vCPUs (Intel Xeon).", "Together these used 80 vCPU-minutes."]}}